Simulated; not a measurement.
{"formula": "Ni2Pd", "space_group": "I4/mmm", "property": "relaxed structure and formation energy", "method": {"name": "r²SCAN", "program": "dft", "known_error": "On magnetic metals in our tests, it missed measured formation enthalpies by 0.08 eV per atom and volumes by 2% on average. Its competing phases and elements may have used one too. Put on one zero, their energies agreed within 0.13 meV per atom in nine of ten, but about one magnetic run in fifty ended in another state."}, "notes": ["A learned potential took the relaxation's first steps, and DFT finished it. No distortion of lower symmetry was looked for, except any that an order of spins or orbitals brings, so the crystal may be unstable against one.", "The hull is built from a list of measured and predicted phases of these elements, in the same method. Most of those were relaxed by a learned potential and then loosely by DFT, which in a few left the potential's cell as it was.", "In our tests the cohesive energies of 22 transition metals missed by 0.4 eV per atom on average, and a compound carries its elements' errors in proportion.", "The states at the Fermi level are averaged over about 0.1 eV.", "The formation energy is relative to ferromagnetic fcc Ni and fcc Pd (ferromagnetic in r²SCAN, unlike the real metal; the moments lower it by about 10 meV per atom).", "Our list of phases has no other structure of this formula, so none was compared.", "r²SCAN can give a metal moments that are too large, or that the real one lacks, and can choose the wrong order."], "structure": {"cell": {"a": 2.645, "c": 10.399}, "sites": [["Ni", "4e", 0, 0, 0.3229], ["Pd", "2a", 0, 0, 0]], "relaxed_in": "r²SCAN", "before_relaxation": {"source": "a calculated one from the Alexandria database", "space_group": "I4/mmm", "cell": {"a": 2.648, "c": 10.71}, "sites": [["Ni", "4e", 0, 0, 0.3241], ["Pd", "2a", 0, 0, 0]]}}, "values": {"formation_energy_eV_per_atom": 0.037, "energy_above_hull_meV_per_atom": 47, "cohesive_energy_eV_per_atom": 4.43, "band_gap_eV": 0.0, "states_at_fermi_level_per_eV_per_atom": 1.0, "unenhanced_sommerfeld_coefficient_mJ_per_K2_per_mol_of_atoms": 2.35, "density_g_per_cm3": 10.22, "volume_Å3_per_atom": 12.12, "magnetic_order": "ferromagnetic", "kind_of_order_is_decided_in_this_method": true, "net_moment_μB_per_formula_unit": 1.84, "dimensions_of_bonding": 3, "is_polar": false, "nearest_neighbours_Å": {"Ni–Ni": 2.41, "Ni–Pd": 2.62}, "neighbours": {"Ni": "8 Ni (4 at 2.41 and 4 at 2.64 Å) and 4 Pd at 2.62 Å [cuboctahedron]", "Pd": "8 Ni at 2.62 Å and 4 Pd at 2.64 Å [cuboctahedron]"}, "lowest_mixture_of_other_formulas": [{"formula": "Ni", "share_of_atoms": 0.556}, {"formula": "NiPd3", "space_group": "P4/mmm", "share_of_atoms": 0.444, "formation_energy_eV_per_atom": -0.023, "structure_is_by_analogy": true}], "energy_above_that_mixture_meV_per_atom": 47}, "notes_on_the_results": {"notes": ["The relaxed crystal is itself among the listed phases, one from Alexandria."]}, "run_times": {"relaxation_and_ground_state": ["The learned potential PET-OMat, first guess at the structure, which DFT may not use (3 atoms): 10 s on 4 vCPUs (AMD EPYC).", "r²SCAN single point, 7 runs: from 3 s (3 atoms, 243 k-points, spin-polarised) to 17 s (6 atoms, 800 k-points, spin-polarised, light settings) on 4 vCPUs, summing to 69 s.", "r²SCAN single point, 5 runs (spin-polarised): from 8 s (6 atoms, 800 k-points, light settings) to 18 s (6 atoms, 3,200 k-points) on 16 vCPUs (AMD EPYC), summing to 57 s.", "r²SCAN relaxation, 3 runs (spin-polarised): from 5 s (3 atoms, 1,125 k-points, 5 steps) to 26 s (6 atoms, 3,200 k-points, 4 steps) on 16 vCPUs (AMD EPYC), summing to 42 s.", "r²SCAN relaxation, 3 runs (spin-polarised): from 24 s (6 atoms, 525 k-points, 5 steps) to 63 s (3 atoms, 6,400 k-points, 9 steps) on 4 vCPUs (Intel Xeon 6975P-C), summing to 2.4 min.", "r²SCAN single point, 2 runs (spin-polarised, light settings): 27 s (3 atoms, 1,125 k-points) and 45 s (6 atoms, 800 k-points) on 4 vCPUs.", "r²SCAN single point with band energies (3 atoms, 6,400 k-points, bands at 544 k-points, spin-polarised): 17 s on 4 vCPUs (AMD EPYC 9R45).", "Together these used 47 vCPU-minutes."]}}